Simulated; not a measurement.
{"formula": "MgMn3F8", "space_group": "Pm-3m", "property": "orbital make-up of the electronic states", "method": {"name": "r²SCAN+U (U = 1.7 eV on Mn), with Löwdin's projections of the states", "program": "our DFT code", "known_error": "In our tests on eleven compounds of Cr to Ni, VASP's U, which acts on other orbitals than our DFT code's, gave the d states 1 to 9 points more of the valence edge, in one made the lowest empty state another band's, and moved the d states' centre up by up to 0.4 eV and the anion's p down by up to 0.6 in the five where those were compared, while another choice of orbitals often changes a share by 10 to 60% of itself."}, "notes": ["Our DFT code projects the states on free atoms' orbitals, made orthogonal by Löwdin's method, and our own script averages over energy, so counts and shares are approximate.", "A shell's centre is the mean energy of the middle 80% of its filled states, over all its element's atoms, and its marks are the means around their 10% and 90% points. Its count includes its share of the bonds, so a formally empty shell has one too.", "What a shell has below the lowest energy that is counted, as in the 2s bands of N, O and F, is left out, so its count can be short.", "Energies are from the valence-band top, and states are counted down to −12 eV. A shell may have gaps between its marks, so its centre is a mean and needn't be a level. Weight in a distant band can pull a mark far out, and the centre too.", "The U lowers the filled states of the shell that it acts on and raises the empty ones, so these figures depend on its size.", "The shares of the highest filled and the lowest empty state are means over any states that are degenerate with them. Those within 0.3 eV can differ, since a flatter band nearby can outweigh that state.", "The remaining notes are on the crystal's structure and ground state.", "In our tests on five chlorides and bromides, the gap in r²SCAN with a U was up to 1.5 eV too narrow. We have tested no fluoride, whose gap may be several eV too narrow.", "r²SCAN+U can choose the wrong magnetic order, or give one to a crystal that really has none."], "caution": "Some of these results are doubtful; see the notes after them.", "values": {"filled_shells": {"Mn 3d": {"electrons_per_atom": 5.1, "centre_eV": -1.42, "lower_mark_eV": -4.6, "upper_mark_eV": -0.2}, "F 2p": {"electrons_per_atom": 5.8, "centre_eV": -4.02, "lower_mark_eV": -5.5, "upper_mark_eV": -2.1}}, "shares_within_0.3_eV_of_the_valence_band_top_percent": {"Mn 3d": 68, "F 2p": 31, "the rest": 1}, "shares_within_0.3_eV_of_the_conduction_band_bottom_percent": {"F 2p": 2, "the rest": 97}, "shares_of_the_highest_filled_state_percent": {"Mn 3d": 66, "F 2p": 34, "the rest": 1}, "shares_of_the_lowest_empty_state_percent": {"F 2p": 1, "the rest": 99}}, "structure": {"cell": {"a": 5.117}, "sites": [["Mg", "1a", 0, 0, 0], ["Mn", "3c", 0, 0.5, 0.5], ["F", "8g", 0.2451, 0.2451, 0.2451]], "relaxed_in": "r²SCAN+U (U = 1.7 eV on Mn)", "starting_structure": "a calculated one from the Alexandria database"}, "ground_state": {"method": "r²SCAN+U", "program": "our DFT code", "energy_above_hull_meV_per_atom": 68, "magnetic_order": "antiferromagnetic", "kind_of_order_is_decided_in_this_method": false}, "notes_on_the_results": {"notes": ["The rest of the states lies in shells that aren't named, such as most elements' outer s, or in no orbital, as between the atoms. At the conduction-band bottom it is so large that the named shells are a poor description. Most metals' empty p shells aren't projected on, so their neighbours' counts and shares take in part of that weight.", "The remaining notes are on the crystal's structure and ground state.", "The magnetic order is undecided, since the lowest states are too close to rank with confidence.", "The gap depends on the order: in r²SCAN+U and on the same k-points, another state, with a net moment of 5.0 μB per formula unit, has a gap that is 0.19 eV narrower."]}, "run_times": {"this_property": ["Our DFT code, r²SCAN+U single point with density of states (24 atoms, 75 k-points, 726-point k-mesh for the density of states, spin-polarised): 77 s on 16 vCPUs (AMD EPYC)."]}}